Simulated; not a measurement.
{"formula": "ThTc2", "space_group": "P6_3/mmc", "property": "electron–phonon coupling and superconductivity", "method": {"name": "Harmonic phonons and their coupling to the electrons by linear response in r²SCAN, without spin–orbit coupling, and then the isotropic Eliashberg equations, with an assumed μ* of 0.13, the conventional value (arXiv:cond-mat/9604124), which we take at the phonons' root mean square energy", "program": "dft", "known_error": "In our tests on 39 superconductors it gave 0.3 to 5.5 times the measured transition temperature, and typically 1.3 times, on 20 its λ was typically 1.5 times the value inferred from experiment, and a few metals that hardly superconduct, or don't, got transitions of up to 12 K."}, "notes": ["The mesh of phonons stands for a supercell 20 Å wide. The electrons' smearing of 0.4 eV, with which the phonons were calculated, can hide a weak charge-density wave. For the sums over the Fermi surface, the phonons and their coupling were interpolated onto a much denser mesh.", "Spin–orbit coupling is left out, which may matter with Th.", "Our own script gets the gap at 0 K, which is Δ and not 2Δ, from the isotropic transition by Mitrović's fit, the coherence length from that gap, and the penetration depth from λ and the plasma energy, as means over directions for a crystal without defects."], "caution": "The crystal's structure or ground state is in some doubt; see the notes after the results.", "structure": {"cell": {"a": 5.229, "c": 9.789}, "sites": [["Th", "4f", "1/3", "2/3", 0.0648], ["Tc", "2a", 0, 0, 0], ["Tc", "6h", 0.8306, 0.6612, 0.25]], "relaxed_in": "r²SCAN", "starting_structure": "a calculated one from the Materials Project"}, "values": {"electron_phonon_coupling_lambda": 0.73, "lambda_by_the_element_that_moves": {"Th": 0.31, "Tc": 0.42}, "three_lowest_branches_share_of_lambda_percent": 31, "most_strongly_coupled_share_of_the_zone_that_gives_half_of_lambda_percent": 45, "superconducting_temperature_K": 2.6, "superconducting_temperature_at_other_mu_star_K": {"0.10": 3.5, "0.16": 1.8}, "superconducting_temperature_anisotropic_K": 2.6, "superconducting_temperature_by_mcmillans_formula_K": 3.0, "superconducting_temperature_by_allen_and_dynes_formula_K": 3.1, "superconducting_gap_meV": 0.4, "gap_spread_percent": 36, "london_penetration_depth_nm": 69, "coherence_length_nm": 120, "sommerfeld_coefficient_with_phonon_enhancement_mJ_per_K2_per_mol_of_formula_units": 8.6, "states_of_both_spins_at_fermi_level_per_eV_per_atom": 0.7, "plasma_energy_eV": 3.8, "root_mean_square_fermi_speed_1e6_m_per_s": 0.38, "coupling_weighted_logarithmic_mean_phonon_energy_meV": 8.6, "coupling_weighted_root_mean_square_phonon_energy_meV": 13, "lambda_times_mean_square_phonon_energy_meV2": 130, "phonon_energy_below_which_half_of_lambda_lies_meV": 9.3, "highest_phonon_energy_meV": 32}, "measured": ["Measured: superconducting temperature 5.3 K (C-14)."], "ground_state": {"method": "r²SCAN", "program": "dft", "energy_above_hull_meV_per_atom": 0, "magnetic_order": "none"}, "notes_on_the_results": {"notes": ["The anisotropic transition temperature is from equations that let the gap vary over the Fermi surface, and follow the density of states away from the Fermi level. At a quarter of that temperature, the middle 90% of the states at the Fermi level have gaps of 0.35 to 0.49 meV, a spread of 36% of their mean.", "With an eighth of the points on the mesh for the Fermi surface, λ comes out within 1%, and the transition within 0.1 K. The full mesh's density of states is within 3% of the converged one. There were 2 runs, in which the phonons' mesh, the k-points and the Fermi surface's mesh stood for supercells of the following widths. At 16, 31 and 94 Å, the softest phonons depended much on their interpolation, and λ was 0.72. The run at 20, 39 and 98 Å gave this result.", "The remaining notes are on the crystal's structure and ground state.", "Learned potentials relaxed some other structures of this formula and put them higher, and DFT didn't calculate them, so one may still be lower."]}, "run_times": {"this_property": ["r²SCAN single point, 2 runs (12 atoms): 8 s (75 k-points) and 28 s (500 k-points) on 4 vCPUs.", "r²SCAN relaxation (12 atoms, 196 k-points, 4 steps): 8 s on 16 vCPUs (AMD EPYC).", "r²SCAN DFPT electron–phonon coupling with its ground state, Boltzmann resistivity and Eliashberg equations, 2 runs (12 atoms): 30 min (144 k-points, 18-point q-mesh, 3,888-point fine k- and q-mesh) and 47 min (256 k-points, 32-point q-mesh, 4,000-point fine k- and q-mesh) on 60 vCPUs (Intel Xeon).", "Together these used 78 vCPU-hours."]}}